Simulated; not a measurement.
{"formula": "LiTi3S6", "space_group": "P-3m1", "property": "phonon spectrum", "method": {"name": "harmonic phonons by finite displacements in r²SCAN+rVV10", "program": "The DFT code for the forces and phonopy 4.13 for the interpolation, with our own scripts for the force constants and sums", "known_error": "In our tests on crystals that r²SCAN makes metals without moments, the entropy at 298 K was typically 2% from the measured one and at worst 13% too low (13 crystals), the highest optical frequency at Γ, without any longitudinal shift, typically 4% and at worst 14% (14), and the zone's boundary wasn't tested."}, "notes": ["The force constants are from frozen waves at 8 distinct wavevectors, on a superlattice that is at least 11 Å across. The softest waves were calculated again with more k-points.", "The electrons are smeared by 0.15 eV, which weakens any anomaly that comes from the Fermi surface.", "The sums over the modes are given whether or not the crystal survives to each temperature, and leave out anharmonicity, thermal expansion and the electrons' part.", "The k-points can move a metal's low modes far: in our tests a denser mesh raised one by half in one metal, and made a large imaginary one real in another.", "An instability that the Fermi surface causes between the calculated wavevectors could be missed, as could a weak one to a uniform strain.", "The Debye temperature is that of a Debye spectrum with the same mean frequency, and can lie far from the usual one, which rests on the sound waves.", "The dispersion's lines are in the reciprocal axes of the conventional cell, and run from Γ up to the wave that doubles the primitive cell. A point with * is interpolated, which is least sure for the lowest branches, and can make a real mode imaginary."], "caution": "Some of these results are doubtful; see the notes after them.", "values": {"has_imaginary_modes": false, "highest_frequency_cm-1": 433, "optical_frequencies_at_gamma_cm-1": [33, 33, 52, 52, 62, 90, 157, 157, 195, 195, 237, 237, 244, 244, 245, 245, 247, 247, 269, 269, 324, 336, 345, 350, 393, 429, 432], "frequencies_at_zone_boundary_cm-1": {"A": [19, 19, 24, 24, 35, 44, 53, 53, 94, 158, 158, 195, 195, 237, 237, 244, 244, 245, 245, 247, 247, 269, 269, 323, 339, 343, 351, 393, 428, 433], "M": [83, 105, 151, 153, 156, 159, 190, 199, 211, 214, 215, 243, 244, 248, 251, 267, 274, 278, 282, 288, 291, 302, 302, 323, 327, 335, 347, 362, 371, 378], "L": [83, 105, 151, 153, 156, 159, 190, 199, 211, 214, 215, 243, 244, 248, 251, 267, 274, 278, 282, 288, 291, 302, 302, 323, 327, 335, 347, 362, 372, 377]}, "dispersion_cm-1": {"(ζ, 0, 0)": {"ζ = 0": [0, 0, 0, 33, 33, 52, 52, 62, 90, 157, 157, 195, 195, 237, 237, 244, 244, 245, 245, 247, 247, 269, 269, 324, 336, 345, 350, 393, 429, 432], "ζ = 1/4*": [79, 84, 89, 90, 98, 112, 123, 125, 156, 194, 205, 221, 232, 241, 242, 245, 259, 266, 271, 273, 273, 304, 307, 312, 331, 334, 341, 365, 376, 380], "ζ = 1/2": [83, 105, 151, 153, 156, 159, 190, 199, 211, 214, 215, 243, 244, 248, 251, 267, 274, 278, 282, 288, 291, 302, 302, 323, 327, 335, 347, 362, 371, 378]}, "(ζ, ζ, 0)": {"ζ = 0": [0, 0, 0, 33, 33, 52, 52, 62, 90, 157, 157, 195, 195, 237, 237, 244, 244, 245, 245, 247, 247, 269, 269, 324, 336, 345, 350, 393, 429, 432], "ζ = 1/3": [106, 160, 163, 173, 173, 187, 187, 215, 215, 259, 259, 263, 264, 264, 264, 270, 270, 284, 297, 297, 301, 301, 305, 314, 325, 332, 332, 343, 343, 343], "ζ = 1/2": [83, 105, 151, 153, 156, 159, 190, 199, 211, 214, 215, 243, 244, 248, 251, 267, 274, 278, 282, 288, 291, 302, 302, 323, 327, 335, 347, 362, 371, 378]}, "(0, 0, ζ)": {"ζ = 0": [0, 0, 0, 33, 33, 52, 52, 62, 90, 157, 157, 195, 195, 237, 237, 244, 244, 245, 245, 247, 247, 269, 269, 324, 336, 345, 350, 393, 429, 432], "ζ = 1/4*": [11, 11, 20, 30, 30, 53, 53, 55, 92, 158, 158, 195, 195, 237, 237, 244, 244, 245, 245, 247, 247, 269, 269, 323, 337, 344, 351, 393, 429, 432], "ζ = 1/2": [19, 19, 24, 24, 35, 44, 53, 53, 94, 158, 158, 195, 195, 237, 237, 244, 244, 245, 245, 247, 247, 269, 269, 323, 339, 343, 351, 393, 428, 433]}}, "density_of_states": {"bin_width_cm-1": 25, "percent_of_modes": [0, 1, 2, 5, 6, 5, 6, 6, 6, 11, 12, 12, 10, 9, 6, 2, 1, 0]}, "mean_frequency_cm-1": 242, "mean_frequency_by_element_cm-1": {"Li": 284, "Ti": 196, "S": 258}, "debye_temperature_of_the_mean_frequency_K": 464, "widest_gap_cm-1": 0, "zero_point_energy_meV_per_atom": 45.0, "vibrational_free_energy_meV_per_atom": {"50 K": 45, "100 K": 43, "200 K": 31, "298 K": 10, "600 K": -95, "1000 K": -294}, "vibrational_entropy_J_per_K_mol_atoms": {"50 K": 1.4, "100 K": 5.9, "200 K": 16.5, "298 K": 24.8, "600 K": 41.1, "1000 K": 53.6}, "isochoric_heat_capacity_J_per_K_mol_atoms": {"50 K": 3.3, "100 K": 10.6, "200 K": 19.2, "298 K": 22.1, "600 K": 24.2, "1000 K": 24.7}, "isochoric_specific_heat_at_298_K_J_per_g_K": 0.643, "mean_on_site_force_constant_N_per_m": {"Li": 34, "Ti": 137, "S": 136}, "rms_displacement_along_one_axis_at_298_K_Å": {"Li": 0.136, "Ti": 0.099, "S": 0.086}, "rms_displacement_along_one_axis_at_0_K_Å": {"Li": 0.095, "Ti": 0.049, "S": 0.049}, "rms_displacement_by_axis_at_298_K_Å": {"Li": {"c": 0.123, "perpendicular to c": 0.142}, "Ti": {"c": 0.103, "perpendicular to c": 0.097}, "S": {"c": 0.09, "perpendicular to c": 0.084}}}, "structure": {"cell": {"a": 3.414, "c": 17.627}, "sites": [["Li", "1a", 0, 0, 0], ["Ti", "1b", 0, 0, 0.5], ["Ti", "2c", 0, 0, 0.1774], ["S", "2d", "1/3", "2/3", 0.092], ["S", "2d", "1/3", "2/3", 0.4203], ["S", "2d", "1/3", "2/3", 0.7446]], "relaxed_in": "r²SCAN+rVV10", "starting_structure": "a calculated one from the Materials Project"}, "ground_state": {"method": "r²SCAN+rVV10", "program": "dft", "energy_above_hull_meV_per_atom": 18, "magnetic_order": "none"}, "notes_on_the_results": {"notes": ["The zone's boundary is listed only where a wave doubles the cell. The softest mode there has 55% of its kinetic energy on S and 42% on Ti, and moves the atoms mostly perpendicular to c.", "The spectrum has no gap wider than 6 cm⁻¹.", "The displacements are rough, since they rest on long waves that slide layers, chains or molecules past one another.", "The remaining notes are on the crystal's structure and ground state.", "The crystal's relaxation moved far from the starting structure.", "The crystal lies 18 meV per atom above another structure of this formula, one built by analogy with a form of Ti₃RuS₆, in space group R-3."]}, "run_times": {"this_property": ["r²SCAN+rVV10 single point, 71 runs: from 21 s (10 atoms, 648 k-points) to 6.6 min (60 atoms, 108 k-points) on 16 vCPUs, summing to 2.6 h.", "phonopy, phonon spectrum and thermal properties from given force constants (10 atoms): 3 s on 4 vCPUs (Intel Xeon).", "phonopy, phonon density of states from given force constants (10 atoms): 1 s on 4 vCPUs (Intel Xeon).", "phonopy, phonon dispersion from given force constants (10 atoms): 1 s on 4 vCPUs (Intel Xeon).", "Together these used 41 vCPU-hours."]}}